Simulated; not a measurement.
{"formula": "Cu2GeS3", "space_group": "Cc", "property": "surface energy and band edges", "of": {"face": "(1 1 -1)", "terminations": ["half a plane of Cu, with 2 S at 0.41 Å beneath it as cut", "half a plane of Cu, with 2 S at 1.20 Å beneath it as cut"]}, "method": {"name": "r²SCAN on a slab", "program": "dft"}, "notes": ["The cut leaves half of one plane on each side, and a face that ends in a whole plane can have very different values.", "The cut breaks 10.8 Cu–S (2.27 to 2.30 Å) and 2.2 Ge–S (2.33 Å) bonds per nm², for the two new faces together.", "The slab's two sides differ, so its energy and stress are their means, and any pair of numbers is in the order of the terminations.", "The slab is bare and stoichiometric. A learned potential (PET-OMat) chose its cut.", "The remaining notes are on the crystal's structure and ground state.", "r²SCAN puts Cu's and Ag's filled d levels too high, so such a compound's gap is typically 0.6 to 1.1 eV too narrow, and can close."], "caution": "Some of these results are doubtful; see the notes after them.", "values": {"mean_surface_energy_J_per_m2": null, "ionisation_energy_eV": null, "electron_affinity_eV": null}, "structure": {"cell": {"a": 6.423, "b": 11.212, "c": 6.443, "beta": 109.04}, "sites": [["Cu", "4a", 0, 0.0847, 0], ["Cu", "4a", 0.0039, 0.2523, 0.4994], ["Ge", "4a", 0.0199, 0.4125, 0.0187], ["S", "4a", 0.3793, 0.0823, 0.1329], ["S", "4a", 0.3806, 0.2471, 0.626], ["S", "4a", 0.3839, 0.4155, 0.1242]], "relaxed_in": "r²SCAN", "starting_structure": "a calculated one from the Materials Project", "slab": {"atoms": 120, "thickness_A": 23.7, "surface_cell": {"a": 7.47, "b": 12.92, "gamma": 106.7}}}, "ground_state": {"method": "r²SCAN", "program": "dft", "energy_above_hull_meV_per_atom": 9, "magnetic_order": "none"}, "notes_on_the_results": {"notes": ["As cut, the slab has an electric field inside, from a polar cut or from charge that passes between its sides, and it wasn't relaxed. Another termination of this face needn't have one. Such a field tilts a slab's levels, and makes its energy depend on its thickness. So its figures are unreliable, and none is given as a value."], "on_the_method": {"known_error": "None applies, since it gives no value."}}, "run_times": {"this_property": ["The learned potential PET-OMat, screening and relaxations of candidate slabs, 5 runs (at most 128 atoms): from 33 s (1 face) to 10 min (15 faces) on 16 vCPUs (AMD EPYC), summing to 15 min.", "r²SCAN single point, 24 runs: from 22 s (24 atoms, 25 k-points, cell with vacuum) to 17 min (72 atoms, 48 k-points, cell with vacuum) on 16 vCPUs, summing to 81 min.", "r²SCAN single point, 7 runs: from 34 s (12 atoms, 150 k-points) to 63 s (12 atoms, 175 k-points) on 4 vCPUs (AMD EPYC), summing to 5.2 min.", "r²SCAN single point (120 atoms, 40 k-points, cell with vacuum): 25 min on 32 vCPUs (AMD EPYC).", "r²SCAN relaxation in a fixed cell, 6 runs (cell with vacuum): from 60 s (24 atoms, 16 k-points, 5 steps) to 7.1 min (60 atoms, 12 k-points, 5 steps) on 16 vCPUs (AMD EPYC), summing to 18 min.", "r²SCAN single point with band energies, 3 runs (bands at 20 k-points, cell with vacuum): from 1.9 min (36 atoms, 25 k-points) to 6.7 min (60 atoms, 20 k-points) on 16 vCPUs (AMD EPYC), summing to 11 min.", "r²SCAN single point with band energies, 2 runs (12 atoms, bands at 1 k-point): 12 s (80 k-points) and 30 s (100 k-points) on 4 vCPUs (AMD EPYC).", "HSE06 single point with band energies (12 atoms, 80 k-points, bands at 3 k-points): 2.2 min on 16 vCPUs (AMD EPYC).", "HSE06 single point, 3 runs (9 k-points, cell with vacuum): from 3.0 min (24 atoms) to 13 min (36 atoms) on 16 vCPUs (AMD EPYC), summing to 20 min.", "Together these used 53 vCPU-hours.", "These runs were for 8 cuts of its faces together."]}}